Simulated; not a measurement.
{"formula": "KLiHgSe2", "space_group": "C2/m", "property": "relaxed structure and formation energy", "method": {"name": "r²SCAN+rVV10", "program": "dft"}, "notes": ["A learned potential took the relaxation's first steps, and DFT finished it. No distortion of lower symmetry was looked for, except any that an order of spins or orbitals brings, so the crystal may be unstable against one.", "The values with spin–orbit coupling rest on a further run, with no atom moved. All the others leave it out.", "The hull is built from a list of measured and predicted phases of these elements, in the same method. Most of those were relaxed by a learned potential and then loosely by DFT, which in a few left the potential's cell as it was.", "A label such as Se1 counts that element's sites, in the structure's order.", "Without spin–orbit coupling, a narrow gap in r²SCAN+rVV10 of a compound of Sb, Te, Hg or Tl can be too wide as well as too narrow."], "structure": {"cell": {"a": 13.378, "b": 4.358, "c": 9.464, "beta": 98.87}, "sites": [["K", "4i", 0.1592, 0, 0.1757], ["Li", "4i", 0.1716, 0, 0.5671], ["Hg", "4i", 0.4498, 0, 0.2967], ["Se", "4i", 0.1345, 0, 0.8297], ["Se", "4i", 0.3653, 0, 0.5686]], "relaxed_in": "r²SCAN+rVV10", "before_relaxation": {"source": "a calculated one from the Alexandria database", "space_group": "C2/m", "cell": {"a": 13.734, "b": 4.434, "c": 9.577, "beta": 99.32}, "sites": [["K", "4i", 0.1614, 0, 0.1758], ["Li", "4i", 0.1721, 0, 0.5664], ["Hg", "4i", 0.4503, 0, 0.2984], ["Se", "4i", 0.1341, 0, 0.827], ["Se", "4i", 0.3648, 0, 0.5693]]}}, "values": {"formation_energy_eV_per_atom": -0.971, "energy_above_hull_meV_per_atom": 29, "cohesive_energy_eV_per_atom": 2.71, "band_gap_eV": 1.13, "gap_is_direct": true, "least_direct_gap_eV": 1.13, "density_g_per_cm3": 4.93, "volume_Å3_per_atom": 27.26, "magnetic_order": "none", "formation_energy_with_spin_orbit_eV_per_atom": -0.977, "band_gap_with_spin_orbit_eV": 1.06, "least_direct_gap_with_spin_orbit_eV": 1.06, "dimensions_of_bonding": 3, "is_polar": false, "nearest_neighbours_Å": {"Li–Se": 2.54, "Hg–Se": 2.6, "K–Se": 3.24}, "neighbours": {"K": "6 Se at 3.24 to 3.92 Å, 3 Li (1 at 3.68 and 2 at 3.76 Å) and 3 Hg (2 at 3.86 and 1 at 3.88 Å) [1 more Se at 4.27 Å]", "Li": "4 Se (2 at 2.54, 1 at 2.59 and 1 at 2.61 Å) and 2 Hg at 3.11 Å [LiSe₄, with angles of 97, 109, 116 and 118°]", "Hg": "4 Se (1 at 2.60, 2 at 2.65 and 1 at 2.97 Å) and 2 Li at 3.11 Å [HgSe₄, with angles of 92, 101, 110 and 122°]", "Se1": "1 Li at 2.61 Å, 2 Hg at 2.65 Å and 4 K (1 at 3.24, 2 at 3.52 and 1 at 3.92 Å)", "Se2": "3 Li (2 at 2.54 and 1 at 2.59 Å), 2 Hg at 2.60 and 2.97 Å and 2 K at 3.31 Å"}, "shortest_distances_of_other_pairs_Å": {"Li–Li": 3.4, "Hg–Hg": 3.88}, "lowest_mixture_of_other_formulas": [{"formula": "K2Hg3Se4", "space_group": "Pbcn", "share_of_atoms": 0.45, "formation_energy_eV_per_atom": -0.702, "structure_is_from": "the Materials Project"}, {"formula": "Li2Se", "space_group": "Fm-3m", "share_of_atoms": 0.3, "formation_energy_eV_per_atom": -1.42, "structure_is_from": "the Materials Project"}, {"formula": "K2HgSe2", "space_group": "Pbam", "share_of_atoms": 0.25, "formation_energy_eV_per_atom": -0.997, "structure_is_from": "our own calculations"}], "energy_above_that_mixture_meV_per_atom": 20}, "notes_on_the_results": {"notes": ["Through its 4 Se, Li shares edges with 2 Li and 2 Hg, and corners with 2 Li (Li–Se–Li 118°) and 4 Hg. Through its 4 Se, Hg shares edges with 2 Li and 1 Hg, and corners with 4 Li and 2 Hg (Hg–Se–Hg 110°). That count leaves out K.", "The formation energy is relative to bcc K, bcc Li, solid Hg and trigonal Se.", "The crystal lies 29 meV per atom above another structure of this formula, one from Alexandria in space group I-4m2. That structure has a formation energy of −1.000 eV per atom and 25.3 Å³ per atom, and is listed with 5 atoms in its primitive cell. On its own mesh of k-points, that structure's gap is 1.1 eV in r²SCAN+rVV10.", "No moments survive from a start with parallel spins.", "The band gap is direct, at Γ."], "on_the_method": {"known_error": "On compounds with a large volume per atom in our tests, it missed measured formation enthalpies by 0.06 eV per atom and volumes by 1.7% on average. Its competing phases and elements may have used any of our builds. Put on one zero, their energies agreed within 0.13 meV per atom in nine of ten, but about one magnetic run in fifty ended in another state."}}, "run_times": {"relaxation_and_ground_state": ["The learned potential PET-MAD, first guess at the structure, which DFT may not use (10 atoms): 20 s on 4 vCPUs (Intel Xeon).", "r²SCAN+rVV10 single point, 2 runs (10 atoms): 12 s (30 k-points) and 23 s (36 k-points, spin-polarised) on 4 vCPUs (Intel Xeon).", "r²SCAN+rVV10 single point (10 atoms, 162 k-points): 16 s on 16 vCPUs (Intel Xeon).", "r²SCAN+rVV10 relaxation (10 atoms, 36 k-points, 6 steps): 6 s on 16 vCPUs (Intel Xeon).", "r²SCAN+rVV10 single point with band energies (10 atoms, 48 k-points, bands at 85 k-points): 14 s on 16 vCPUs (Intel Xeon).", "r²SCAN+rVV10 single point with band energies (10 atoms, 48 k-points, bands at 17 k-points): 15 s on 4 vCPUs (Intel Xeon).", "r²SCAN+rVV10+SOC single point with band energies (10 atoms, 30 k-points, bands at 11 k-points): 13 s on 16 vCPUs (Intel Xeon).", "Together these used 18 vCPU-minutes."]}}